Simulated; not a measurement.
{"fragment": "SiH2F2", "formula": "SiH2F2", "face": "tetragonal MoSi₂(112)", "about": "Part of a network of reactions for the thermal atomic layer deposition of MoSi2 on itself. The slab was cut from the crystal at rev-vdW-DF2's lattice (a = 3.215, c = 7.867 Å), and is 8.3 Å thick, with its lowest 57% of atoms held and Si outermost. In rev-vdW-DF2 it had the lowest surface energy of 19 endings of 9 low-index faces that aren't polar, each in its smallest cell, at chemical potentials midway between those of the film's equilibria with its two neighbouring solids. In rev-vdW-DF2's tests of this slab with Cl, CO and an adatom, a finer k-mesh than the energies' moved an energy of adsorption by up to 0.02 eV (1.8%), a wider cell (where the site was the same) by 0.03 eV (2.3%), and more held layers by 0.09 eV (7.4%), where the percentages are of those energies' mean size. Its outer atoms shift off their symmetric places, in patterns that lie within 0.02 eV a cell of one another. The film is taken to be this form of the crystal, though it may grow in another, or be amorphous.", "method": "Plane-wave PAW DFT. rev-vdW-DF2 made the structures and vibrations, from starts that learned potentials proposed, and r²SCAN+rVV10, optB88-vdW and RPBE are single points on those structures. optB88-vdW is close kin to rev-vdW-DF2, so their agreement shows little, and RPBE has no dispersion, so it binds large fragments too weakly. A star marks what is adsorbed. Each fragment is alone in its cell on a clean face, where a film that grows is crowded and rough. Energies are electronic, with no zero-point energy unless they say so. The slab is Mo24Si60, with its lowest 48 atoms held, in a cell of 1.24 nm² by 25 Å, with a dipole correction. Its k-mesh is 2×2 shifted for structures and 3×3 for energies, which are extrapolated from a Gaussian smearing of 0.2 eV. Each energy had a search for lower electronic states. rev-vdW-DF2's also tested for a magnet, and the other methods have spin only where it found one. Free molecules and solids were relaxed in rev-vdW-DF2 too, in cells and meshes of their own, and each method has one cutoff for them and the slab. Atoms count as bonded within 1.22 times the sum of their covalent radii plus 0.1 Å, and hollows of different stacking aren't told apart. Wavenumbers are with the slab held still, so by the reduced mass the stretch of a bond to one of its atoms is too low, by up to about half where that atom is much the lighter.", "search": "The learned potential PET-MAD relaxed 48 starts, which were made by bringing the free molecule down onto the face, so a form that lies behind a barrier isn't among them. It then tried 32 changes to the lowest. Another learned potential relaxed 96 more starts. DFT relaxed 5 of the proposed structures.", "known_errors": ["Against 9 binding energies of H, O and small molecules on Ru, Rh and Ir, derived from measurements, the mean absolute error was 0.33 eV (29% of the mean size) in rev-vdW-DF2, 0.49 (43%) in r²SCAN+rVV10, 0.33 (29%) in optB88-vdW and 0.29 (25%) in RPBE. In rev-vdW-DF2, all of them were too strong. RPBE's error is mostly that of NH₃ and two alkanes, which it binds too weakly or not at all. In rev-vdW-DF2, 7 differences between them of over 0.2 eV (0.61 on average) were 25% off, and 100% had the right sign. So rev-vdW-DF2 missed our pass mark (0.2 eV and 25%, with differences under 50% off and 85% right in sign). Trends between faces are barely tested. No measured case had a halogen, a precursor or a large ligand, or was on Mo or a compound.", "A random 75 early fragments were searched again, about three times as hard and from another seed. In rev-vdW-DF2 that found a state over 0.1 eV lower (3% of a mean formation energy) in 6 of them, by at most 0.8 eV. The larger ones among them had had about 50 to 65 starts on PET-MAD, where later ones have 112."], "adsorption_energy_eV": {"reaction": "SiH2F2(g) → SiH2F2*", "rev-vdW-DF2": -0.25, "r²SCAN+rVV10": -0.27, "optB88-vdW": -0.3, "RPBE": 0.09, "range": "0.39 eV, 171% of their mean size (0.05 eV without RPBE)", "signs": "differ, but only by RPBE's"}, "formation_energy_eV": {"reaction": "2 HF(g) + SiH4(g) → SiH2F2* + 2 H2(g)", "rev-vdW-DF2": -2.72, "r²SCAN+rVV10": -2.87, "optB88-vdW": -2.89, "RPBE": -2.13, "range": "0.76 eV, 29% of their mean size (0.17 eV without RPBE)", "signs": "agree"}, "desorption": {"about": "Whole, by detailed balance with an ideal gas, assuming that every collision sticks with no barrier, on 15 sites a nm². It may react sooner. The adsorbate's atoms vibrate harmonically on a rigid slab, with imaginary modes and those under 50 cm⁻¹ raised to that, which understates the entropy of what is loosely bound.", "°C": [200, 300, 400], "rev-vdW-DF2_zero_point_change_on_adsorbing_eV": 0.01, "free_energy_of_adsorption_at_10_Pa_eV": {"rev-vdW-DF2": [0.84, 1.05, 1.26], "r²SCAN+rVV10": [0.82, 1.03, 1.24], "optB88-vdW": [0.78, 0.99, 1.2]}, "log10_rate_constant_per_s": {"rev-vdW-DF2": [12.9, 13.2, 13.3], "r²SCAN+rVV10": [12.7, 13.0, 13.2], "optB88-vdW": [12.3, 12.7, 12.9], "range": [0.6, 0.5, 0.4]}, "unbound_at_this_structure_or_too_weakly_bound_for_a_rate_in": ["RPBE"]}, "in_rev-vdW-DF2": {"bonded": "no bond to the slab", "bonds_to_the_slab_Å": "none, and the nearest contact is 3.06 Å", "own_bonds_Å": {"F1–Si2": 1.6, "Si2–H3": 1.48, "Si2–H4": 1.48, "Si2–F5": 1.6}, "bader_charge_e": -0.05, "bader_charges_e": {"F1": -0.86, "Si2": 2.99, "H3": -0.66, "H4": -0.67, "F5": -0.85}, "work_function_eV": {"clean": 4.58, "with_it": 4.86}, "largest_move_of_a_slab_atom_Å": 0.03, "wavenumbers_cm-1": "22 24 31 45 61 80 306 678 714 817 848 918 931 2194 2210", "poses_and_their_eV_above_it_on_the_structures_mesh": [["no bond to the slab", 0.0], ["no bond to the slab", 0.02]], "structure_Å": "F1 0.00 0.00 2.94; Si2 -1.57 -0.24 3.12; H3 -1.84 -1.70 3.12; H4 -2.31 0.54 2.09; F5 -1.97 0.34 4.56"}, "run_times": ["a search for a fragment's poses with the learned potential PET-MAD (89 atoms): 289 s on 16 vCPUs (AMD EPYC).", "relaxations with a learned potential, and not DFT (89 atoms): 9 s on one shared H100.", "rev-vdW-DF2 relaxation of a slab, 6 runs (84 to 89 atoms): 23 to 187 s each on 16 vCPUs (AMD EPYC).", "rev-vdW-DF2 single point on a slab, with a search for lower electronic states, 3 runs (84 to 89 atoms): 16 to 186 s each on 16 vCPUs (AMD EPYC).", "r²SCAN+rVV10 single point on a slab, with a search for lower electronic states, 2 runs (84 to 89 atoms): 82 to 92 s each on 16 vCPUs (AMD EPYC).", "optB88-vdW single point on a slab, with a search for lower electronic states, 2 runs (84 to 89 atoms): 27 to 29 s each on 16 vCPUs (AMD EPYC).", "RPBE single point on a slab, with a search for lower electronic states, 2 runs (84 to 89 atoms): 23 to 41 s each on 16 vCPUs (AMD EPYC).", "rev-vdW-DF2 force constants of an adsorbate by finite differences in the DFT code (89 atoms): 257 s on 16 vCPUs (AMD EPYC)."]}